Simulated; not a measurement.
{"formula": "Cu2As2O7", "space_group": "C2/m", "property": "altermagnetism and spin splitting", "method": {"name": "r²SCAN+U (U = 3 eV on Cu)", "program": "dft", "known_error": "Its classing of a given order agreed with a second analysis for all 137 antiferromagnets in our tests, so it is as sure as the calculated order and structure."}, "notes": ["In the calculated order, spins are opposed in all of the Cu–Cu pairs at 3.07 Å and in none at 3.73 Å. The real crystal's pattern can be another.", "The remaining notes are on the crystal's structure and ground state.", "A real form can lie above another if it is made at high pressure or temperature. DFT can also misrank two forms, as r²SCAN puts rutile above anatase, and hcp Co above bcc.", "In our tests on ten oxides and oxychlorides of divalent Cu, the gap in r²SCAN with a U missed measured ones by 0.4 eV on average, and was from 1.0 too narrow to 0.4 too wide.", "r²SCAN+U can choose the wrong magnetic order, or give one to a crystal that really has none."], "values": {"is_altermagnet": false, "largest_spin_moment_within_a_sphere_μB": 0.74}, "structure": {"cell": {"a": 7.153, "b": 8.254, "c": 4.886, "beta": 110.78}, "sites": [["Cu", "4g", 0, 0.314, 0], ["As", "4i", 0.2085, 0, 0.4041], ["O", "2c", 0, 0, 0.5], ["O", "4i", 0.4002, 0, 0.7302], ["O", "8j", 0.2101, 0.1675, 0.2156]], "relaxed_in": "r²SCAN+U (U = 3 eV on Cu)", "starting_structure": "a calculated one from the Materials Project"}, "ground_state": {"method": "r²SCAN+U", "program": "dft", "energy_above_hull_meV_per_atom": 15, "magnetic_order": "antiferromagnetic"}, "notes_on_the_results": {"notes": ["It isn't an altermagnet, since a translation takes one spin's atoms to the other's, which makes the two spins' bands the same at every k-point. None of the orders that were searched is one.", "The remaining notes are on the crystal's structure and ground state.", "Another structure of this formula, a measured one (COD 4505377) in space group C2/c, lies 11 meV per atom below the crystal."]}}